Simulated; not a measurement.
{"series": "V on Si's site in different crystals", "what_changes": "the host, in order of its band gap", "about": "These values are gathered from the members' own records, and the series may have further members that aren't given here. A pair of members is compared in the methods that have both. The methods disagree on it if two put it in opposite orders, each by more than any stated margin, and it's otherwise too close to tell if one is within that margin. Signs are counted likewise. A percentage is null where the mean size is within the margin. Agreement between methods doesn't show that they're right.", "quantities": [{"quantity": "the donor level, at which it stops being positive, in eV below the conduction-band bottom", "methods_and_checks": ["Each member is one guest atom in a supercell at one k-point, corrected for the cell's size, and usually by a larger cell in r²SCAN, which in narrow gaps has four. With VASP its structures were searched for in PBEsol and relaxed in r²SCAN, with rVV10 where that is named. The hybrids HSE06 and DD-RSH-CAM, in our DFT code, start mainly from those and from each other's, and r²SCAN's levels are set against HSE06's band edges, so the three aren't independent. Spin–orbit coupling is left out. Where an element has several sites, members may be on different ones. A value that isn't settled is left out, and the members' own records have further doubts. On 104 measured levels r²SCAN was 14% of the gap off on average, which passed our mark. It missed on 3d metals on a site and in Ge. On 105 measured levels HSE06 was 13% of the gap off on average, which passed our mark. It missed on 3d metals on a site, on interstitials and in Ge. On 98 measured levels DD-RSH-CAM was 16% of the gap off on average, which passed our mark. It missed on 3d metals on a site, on interstitials, in Ge, on single acceptors, on interstitial hydrogen and on 3d metals. The tests of the method as it's run here weren't blind: the calculation, and our rules for which values count, were refined after results on those cases had been seen, though nothing was fitted to them. In earlier blind tests against measurement, all three passed our mark on hydrogen and missed it on single donors, and r²SCAN passed it on 3d metals and missed it on single acceptors. A level in the gap is never negative, so the tally of signs says nothing here."], "members": [{"member": "GeSi3 (P-4m2)", "note": "None was found in each method."}, {"member": "GeSi (F-43m)", "note": "None was found in HSE06 and DD-RSH-CAM. None is counted, though there may be one, in r²SCAN."}, {"member": "Si (Fd-3m)", "note": "None was found in r²SCAN and HSE06. It has no larger supercell.", "DD-RSH-CAM": 1.08}, {"member": "SiC (F-43m)", "note": "It rests on a trapped carrier's orbital in r²SCAN.", "r²SCAN": 0.83, "HSE06": 1.03, "DD-RSH-CAM": 1.34}, {"member": "SiC (P6_3mc)", "r²SCAN": 1.66, "HSE06": 2.07, "DD-RSH-CAM": 2.38}, {"member": "Si2CN4 (Aea2)", "r²SCAN": 3.97, "HSE06": 4.38, "DD-RSH-CAM": 5.98}, {"member": "Si3N4 (P6_3/m)", "r²SCAN": 4.15, "HSE06": 4.63, "DD-RSH-CAM": 5.69}, {"member": "ZrSiO4 (I4_1/amd)", "r²SCAN": 2.89, "HSE06": 3.27, "DD-RSH-CAM": 4.48}, {"member": "Si3N4 (P31c)", "r²SCAN": 4.31, "HSE06": 4.79, "DD-RSH-CAM": 5.87}, {"member": "Si2ON2 (Cmc2_1)", "r²SCAN": 4.54, "HSE06": 4.99, "DD-RSH-CAM": 6.3}, {"member": "HfSiO4 (I4_1/amd)", "r²SCAN": 3.72, "HSE06": 4.02, "DD-RSH-CAM": 5.32}, {"member": "SiO2 (P3_221)", "r²SCAN": 4.46, "HSE06": 4.96, "DD-RSH-CAM": 7.19}], "agreement": {"margin": 0.05, "all methods": {"on_each_member's_sign": {"agree": 9, "disagree": 0}, "on_each_pair's_order": {"agree": 33, "disagree": 3}}, "r²SCAN against DD-RSH-CAM": {"on_each_member's_sign": {"agree": 9, "disagree": 0}, "on_each_pair's_order": {"agree": 33, "disagree": 3}, "mean_difference": -1.56, "mean_absolute_difference_as_percent_of_the_mean_size": 31.5, "mean_absolute_difference_in_changes_between_members_as_percent_of_their_mean_size": 34.2}, "HSE06 against DD-RSH-CAM": {"on_each_member's_sign": {"agree": 9, "disagree": 0}, "on_each_pair's_order": {"agree": 33, "disagree": 2, "too_close_to_tell": 1}, "mean_difference": -1.16, "mean_absolute_difference_as_percent_of_the_mean_size": 23.4, "mean_absolute_difference_in_changes_between_members_as_percent_of_their_mean_size": 31.7}}}, {"quantity": "the acceptor level, at which it turns negative, in eV above the valence-band top", "methods_and_checks": ["Each member is one guest atom in a supercell at one k-point, corrected for the cell's size, and usually by a larger cell in r²SCAN, which in narrow gaps has four. With VASP its structures were searched for in PBEsol and relaxed in r²SCAN, with rVV10 where that is named. The hybrids HSE06 and DD-RSH-CAM, in our DFT code, start mainly from those and from each other's, and r²SCAN's levels are set against HSE06's band edges, so the three aren't independent. Spin–orbit coupling is left out. Where an element has several sites, members may be on different ones. A value that isn't settled is left out, and the members' own records have further doubts. On 104 measured levels r²SCAN was 14% of the gap off on average, which passed our mark. It missed on 3d metals on a site and in Ge. On 105 measured levels HSE06 was 13% of the gap off on average, which passed our mark. It missed on 3d metals on a site, on interstitials and in Ge. On 98 measured levels DD-RSH-CAM was 16% of the gap off on average, which passed our mark. It missed on 3d metals on a site, on interstitials, in Ge, on single acceptors, on interstitial hydrogen and on 3d metals. The tests of the method as it's run here weren't blind: the calculation, and our rules for which values count, were refined after results on those cases had been seen, though nothing was fitted to them. In earlier blind tests against measurement, all three passed our mark on hydrogen and missed it on single donors, and r²SCAN passed it on 3d metals and missed it on single acceptors. A level in the gap is never negative, so the tally of signs says nothing here."], "members": [{"member": "GeSi3 (P-4m2)", "note": "A spread carrier makes it less sure in DD-RSH-CAM.", "r²SCAN": 0.22, "HSE06": 0.09, "DD-RSH-CAM": 0.26}, {"member": "GeSi (F-43m)", "note": "A spread carrier makes it less sure in DD-RSH-CAM.", "r²SCAN": 0.11, "HSE06": 0.18, "DD-RSH-CAM": 0.29}, {"member": "Si (Fd-3m)", "note": "It has no larger supercell.", "r²SCAN": 0.53, "HSE06": 0.43, "DD-RSH-CAM": 0.51}, {"member": "SiC (F-43m)", "note": "None is counted, though there may be one, in r²SCAN.", "HSE06": 2.06, "DD-RSH-CAM": 1.91}, {"member": "SiC (P6_3mc)", "r²SCAN": 2.22, "HSE06": 1.95, "DD-RSH-CAM": 1.79}, {"member": "Si2CN4 (Aea2)", "r²SCAN": 3.1, "HSE06": 2.79, "DD-RSH-CAM": 2.97}, {"member": "Si3N4 (P6_3/m)", "r²SCAN": 3.04, "HSE06": 2.7, "DD-RSH-CAM": 2.78}, {"member": "ZrSiO4 (I4_1/amd)", "r²SCAN": 4.35, "HSE06": 4.12, "DD-RSH-CAM": 4.52}, {"member": "Si3N4 (P31c)", "r²SCAN": 3.07, "HSE06": 2.73, "DD-RSH-CAM": 2.88}, {"member": "Si2ON2 (Cmc2_1)", "r²SCAN": 3.64, "HSE06": 3.29, "DD-RSH-CAM": 3.63}, {"member": "HfSiO4 (I4_1/amd)", "r²SCAN": 4.39, "HSE06": 4.25, "DD-RSH-CAM": 4.71}, {"member": "SiO2 (P3_221)", "r²SCAN": 5.19, "HSE06": 4.87, "DD-RSH-CAM": 6.04}], "agreement": {"margin": 0.05, "all methods": {"on_each_member's_sign": {"agree": 12, "disagree": 0}, "on_each_pair's_order": {"agree": 62, "disagree": 1, "too_close_to_tell": 3}}, "DD-RSH-CAM against HSE06": {"on_each_member's_sign": {"agree": 12, "disagree": 0}, "on_each_pair's_order": {"agree": 64, "disagree": 0, "too_close_to_tell": 2}, "mean_difference": 0.236, "mean_absolute_difference_as_percent_of_the_mean_size": 11.7, "mean_absolute_difference_in_changes_between_members_as_percent_of_their_mean_size": 19.3}, "r²SCAN against HSE06": {"on_each_member's_sign": {"agree": 11, "disagree": 0}, "on_each_pair's_order": {"agree": 51, "disagree": 1, "too_close_to_tell": 3}, "mean_difference": 0.224, "mean_absolute_difference_as_percent_of_the_mean_size": 9.5, "mean_absolute_difference_in_changes_between_members_as_percent_of_their_mean_size": 7.6}}}, {"quantity": "formation energy from the elements at 0 K, with the Fermi level in mid-gap, in eV", "methods_and_checks": ["The guest comes from its element at 0 K, and any atom that it replaces returns to its own, so no compound limits their chemical potentials. The Fermi level is in the middle of HSE06's gap, and each method has its own lowest charge there. The elements have r²SCAN's structures and magnetic orders in each method, but for weak moments and moves worth under 0.05 eV, and any change that r²SCAN found in a larger supercell is added in each. Unless it's noted otherwise, the r²SCAN and rev-vdW-DF2 values are VASP's, shifted by our DFT code's difference from it on single points in r²SCAN. The HSE06 value comes from the same code and supercells as its levels, with no dispersion forces. The rev-vdW-DF2 value comes from single points in VASP on r²SCAN's structures and spins, at each charge within 0.5 eV of the lowest in r²SCAN. HSE06's and rev-vdW-DF2's formation energies haven't been checked against measurements."], "members": [{"member": "GeSi3 (P-4m2)", "note": "HSE06's value rests on elemental V, and a hybrid is poorly suited to a metal with partly filled d bands.", "r²SCAN": 2.18, "HSE06": 1.81, "rev-vdW-DF2": 2.54}, {"member": "GeSi (F-43m)", "note": "HSE06's value rests on elemental V, and a hybrid is poorly suited to a metal with partly filled d bands.", "r²SCAN": 1.76, "HSE06": 1.41, "rev-vdW-DF2": 2.21}, {"member": "Si (Fd-3m)", "note": "HSE06's value rests on elemental V, and a hybrid is poorly suited to a metal with partly filled d bands. It has no larger supercell.", "r²SCAN": 2.49, "HSE06": 2.09, "rev-vdW-DF2": 2.81}, {"member": "SiC (F-43m)", "note": "HSE06's value rests on elemental V, and a hybrid is poorly suited to a metal with partly filled d bands.", "r²SCAN": 1.63, "HSE06": 1.71, "rev-vdW-DF2": 1.83}, {"member": "SiC (P6_3mc)", "note": "The charge in mid-gap is 0 in r²SCAN, 0 in HSE06, +1 in rev-vdW-DF2. HSE06's value rests on elemental V, and a hybrid is poorly suited to a metal with partly filled d bands.", "r²SCAN": 2.04, "HSE06": 1.73, "rev-vdW-DF2": 2.35}, {"member": "Si2CN4 (Aea2)", "note": "The charge in mid-gap is 0 in r²SCAN, −1 in HSE06, 0 in rev-vdW-DF2. HSE06's value rests on elemental V, and a hybrid is poorly suited to a metal with partly filled d bands.", "r²SCAN": 1.55, "HSE06": 1.07, "rev-vdW-DF2": 1.75}, {"member": "Si3N4 (P6_3/m)", "note": "The charge in mid-gap is 0 in r²SCAN, −1 in HSE06, 0 in rev-vdW-DF2. HSE06's value rests on elemental V, and a hybrid is poorly suited to a metal with partly filled d bands.", "r²SCAN": 1.63, "HSE06": 1.04, "rev-vdW-DF2": 1.91}, {"member": "ZrSiO4 (I4_1/amd)", "note": "The charge in mid-gap is +1 in r²SCAN, 0 in HSE06, +1 in rev-vdW-DF2. HSE06's value rests on elemental V, and a hybrid is poorly suited to a metal with partly filled d bands. The shift of VASP's values is 0.27 eV downwards.", "r²SCAN": 1.78, "HSE06": 1.69, "rev-vdW-DF2": 1.71}, {"member": "Si3N4 (P31c)", "note": "The charge in mid-gap is 0 in r²SCAN, −1 in HSE06, 0 in rev-vdW-DF2. HSE06's value rests on elemental V, and a hybrid is poorly suited to a metal with partly filled d bands.", "r²SCAN": 1.56, "HSE06": 0.83, "rev-vdW-DF2": 1.87}, {"member": "Si2ON2 (Cmc2_1)", "note": "The charge in mid-gap is 0 in r²SCAN, −1 in HSE06, 0 in rev-vdW-DF2. HSE06's value rests on elemental V, and a hybrid is poorly suited to a metal with partly filled d bands.", "r²SCAN": 1.82, "HSE06": 1.4, "rev-vdW-DF2": 1.97}, {"member": "HfSiO4 (I4_1/amd)", "note": "The charge in mid-gap is 0 in r²SCAN, 0 in HSE06, +1 in rev-vdW-DF2. HSE06's value rests on elemental V, and a hybrid is poorly suited to a metal with partly filled d bands.", "r²SCAN": 2.28, "HSE06": 1.82, "rev-vdW-DF2": 2.32}, {"member": "SiO2 (P3_221)", "note": "HSE06's value rests on elemental V, and a hybrid is poorly suited to a metal with partly filled d bands. The shift of VASP's values is 0.22 eV downwards.", "r²SCAN": 2.15, "HSE06": 1.69, "rev-vdW-DF2": 2.15}], "agreement": {"margin": 0.1, "all methods": {"on_each_member's_sign": {"agree": 12, "disagree": 0}, "on_each_pair's_order": {"agree": 38, "disagree": 9, "too_close_to_tell": 19}}, "HSE06 against r²SCAN": {"on_each_member's_sign": {"agree": 12, "disagree": 0}, "on_each_pair's_order": {"agree": 44, "disagree": 2, "too_close_to_tell": 20}, "mean_difference": -0.382, "mean_absolute_difference_as_percent_of_the_mean_size": 20.7, "mean_absolute_difference_in_changes_between_members_as_percent_of_their_mean_size": 63.9}, "rev-vdW-DF2 against r²SCAN": {"on_each_member's_sign": {"agree": 12, "disagree": 0}, "on_each_pair's_order": {"agree": 46, "disagree": 4, "too_close_to_tell": 16}, "mean_difference": 0.212, "mean_absolute_difference_as_percent_of_the_mean_size": 11.8, "mean_absolute_difference_in_changes_between_members_as_percent_of_their_mean_size": 50.2}}}]}